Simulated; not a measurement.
{"formula": "Ba2RhZn6", "space_group": "P-3m1", "property": "Bader charges", "method": {"name": "r²SCAN, with Bader's analysis of the density", "program": "our DFT code", "known_error": "In our tests on over 100 crystals, our DFT code's and VASP's mean charges of an element differed by 0.01 e in the median, and by about 0.3 e at most, in perchlorates, where our DFT code's match a calculation with all the electrons."}, "notes": ["A Bader charge is not an oxidation state: in a salt it's usually smaller, and in an alloy it also counts how the atoms share the space.", "Our own script averages the atoms' charges, and gives any maximum of the density on a bond between two like atoms of a non-metal or metalloid to those atoms.", "Electrons between the atoms, as in an electride, count as an atom's unless the density has a maximum there."], "values": {"mean_charges_e": {"Ba": 1.21, "Rh": -1.01, "Zn": -0.23}, "mean_basin_volumes_Å3": {"Ba": 27.8, "Rh": 24.3, "Zn": 21.7}}, "structure": {"cell": {"a": 6.469, "c": 5.797}, "sites": [["Ba", "2d", "1/3", "2/3", 0.1723], ["Rh", "1a", 0, 0, 0], ["Zn", "6i", 0.1487, 0.8513, 0.675]], "relaxed_in": "r²SCAN", "starting_structure": "a calculated one from the Alexandria database"}, "ground_state": {"method": "r²SCAN", "program": "our DFT code", "energy_above_hull_meV_per_atom": 130, "magnetic_order": "none"}, "run_times": {"this_property": ["Our DFT code, r²SCAN single point with Bader charges (9 atoms, 486 k-points): 38 s on 4 vCPUs (Intel Xeon)."]}}